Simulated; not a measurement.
{"formula": "CsLiMnCl6", "space_group": "P312", "property": "relaxed structure and formation energy", "method": {"name": "r²SCAN+U+rVV10 (U = 1.7 eV on Mn)", "program": "dft", "known_error": "On oxides and halides with a U in our tests, it missed measured formation enthalpies by 0.03 eV per atom and volumes by 2% on average. Its competing phases and elements may have used any of our builds. Put on one zero, their energies agreed within 0.13 meV per atom in nine of ten, but about one magnetic run in fifty ended in another state."}, "notes": ["A learned potential took the relaxation's first steps, and DFT finished it. No distortion of lower symmetry was looked for, except any that an order of spins or orbitals brings, so the crystal may be unstable against one.", "The hull is built from a list of measured and predicted phases of these elements, in the same method. Most of those were relaxed by a learned potential and then loosely by DFT, which in a few left the potential's cell as it was.", "The energies of the metals with a U, and of O₂, F₂ and Cl₂, each have a shift that is fitted to measured formation enthalpies.", "The formation energy is relative to bcc Cs, bcc Li, Mn's fitted energy and Cl₂'s fitted energy.", "Our list of phases has no other structure of this formula, so none was compared.", "In our tests on five chlorides and bromides, the gap in r²SCAN with a U was up to 1.5 eV too narrow.", "r²SCAN+U+rVV10 can choose the wrong magnetic order, or give one to a crystal that really has none."], "caution": "Some of these results are doubtful; see the notes after them.", "structure": {"cell": {"a": 6.247, "c": 7.719}, "sites": [["Cs", "1a", 0, 0, 0], ["Li", "1d", "1/3", "2/3", 0.5], ["Mn", "1f", "2/3", "1/3", 0.5], ["Cl", "6l", 0.3772, 0.0259, 0.6723]], "relaxed_in": "r²SCAN+U+rVV10 (U = 1.7 eV on Mn)", "before_relaxation": {"source": "a calculated one from the Alexandria database", "space_group": "P312", "cell": {"a": 6.432, "c": 7.747}, "sites": [["Cs", "1a", 0, 0, 0], ["Li", "1d", "1/3", "2/3", 0.5], ["Mn", "1f", "2/3", "1/3", 0.5], ["Cl", "6l", 0.3873, 0.0325, 0.6715]]}}, "values": {"formation_energy_eV_per_atom": -1.523, "energy_above_hull_meV_per_atom": 72, "band_gap_eV": 1.4, "gap_is_direct": false, "least_direct_gap_eV": 1.44, "density_g_per_cm3": 2.59, "volume_Å3_per_atom": 28.98, "magnetic_order": "ferromagnetic", "kind_of_order_is_decided_in_this_method": false, "net_moment_μB_per_formula_unit": 3.0, "dimensions_of_bonding": 3, "is_polar": false, "nearest_neighbours_Å": {"Mn–Cl": 2.29, "Li–Cl": 2.5, "Cs–Cl": 3.41}, "neighbours": {"Cs": "6 Cl at 3.41 Å", "Li": "6 Cl at 2.50 Å [LiCl₆ octahedron, angles 78 to 94°]", "Mn": "6 Cl at 2.29 Å [MnCl₆ octahedron, angles 87 to 94°]", "Cl": "1 Mn at 2.29 Å, 1 Li at 2.50 Å and 1 Cs at 3.41 Å"}, "shortest_distances_of_other_pairs_Å": {"Li–Mn": 3.61}, "lowest_mixture_of_other_formulas": [{"formula": "Cs2MnCl6", "space_group": "Fm-3m", "share_of_atoms": 0.5, "formation_energy_eV_per_atom": -1.705, "structure_is_from": "the Materials Project"}, {"formula": "Li2MnCl6", "space_group": "R-3", "share_of_atoms": 0.5, "formation_energy_eV_per_atom": -1.484, "structure_is_by_analogy": true}], "energy_above_that_mixture_meV_per_atom": 72}, "notes_on_the_results": {"notes": ["Through its 6 Cl, Li shares edges with 3 Mn. Through its 6 Cl, Mn shares edges with 3 Li. That count leaves out Cs.", "The magnetic order is undecided, since the lowest states are too close to rank with confidence.", "Occupations of the d shells' natural orbitals, out of 1 for each spin, with U = 1.7 eV on Mn: Mn, majority 1.00 × 3, 0.64 × 2 and minority 0.32 × 2, 0.09 × 3.", "The band gap runs from the top of the valence bands at a point near k = (0.33, 0.33, 0.39) in the minority spin to the bottom of the conduction bands at a point near k = (0.65, −0.32, 0.03) in the other. The least direct gap within one spin lies at a point near k = (0.65, −0.33, 0.01). Here k is in the reciprocal axes of the conventional cell."]}, "run_times": {"relaxation_and_ground_state": ["The learned potential PET-OMat, first guess at the structure, which DFT may not use (9 atoms): 9 s on 4 vCPUs (AMD EPYC).", "r²SCAN+U+rVV10 single point, 5 runs (spin-polarised): from 7 s (9 atoms, 48 k-points) to 33 s (9 atoms, 180 k-points) on 4 vCPUs, summing to 93 s.", "r²SCAN+U+rVV10 single point, 6 runs (spin-polarised): from 9 s (18 atoms, 32 k-points, light settings) to 4.6 min (36 atoms, 48 k-points) on 16 vCPUs, summing to 5.5 min.", "r²SCAN+U+rVV10 relaxation (9 atoms, 48 k-points, spin-polarised, 5 steps): 11 s on 16 vCPUs (Intel Xeon).", "r²SCAN+U+rVV10 single point with band energies, 3 runs (9 atoms, 192 k-points, spin-polarised): from 12 s (bands at 56 k-points) to 23 s (bands at 43 k-points) on 16 vCPUs (Intel Xeon), summing to 48 s.", "Together these used 1.9 vCPU-hours."]}}